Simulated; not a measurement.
{"step": "Ti(N(CH3)2)3(Cp)* + H* → Ti(N(CH3)2)3* + CpH*", "abbreviations": {"CpH": "cyclopentadiene, C5H6", "Cp": "cyclopentadienyl, C5H5"}, "face": "γ-TiAl(110)", "about": "Part of a network of reactions for the thermal atomic layer deposition of TiAl on itself. The slab was cut from the crystal at rev-vdW-DF2's lattice (a = 2.808, c = 4.064 Å), and is 8.4 Å thick, with its lowest 57% of atoms held and Al outermost. Its indices are those of the usual four-atom cell, whose a is √2 times that one. In rev-vdW-DF2 it had the lowest surface energy, by only 1 to 3%, of 8 endings of 5 low-index faces that aren't polar, each in its smallest cell, at chemical potentials midway between those of the film's equilibria with its two neighbouring solids. In rev-vdW-DF2's tests of this slab with Cl, CO and an adatom, a finer k-mesh than the energies' moved an energy of adsorption by up to 0.02 eV (1.3%), a wider cell (where the site was the same) by 0.02 eV (1.4%), and more held layers by 0.09 eV (6.0%), where the percentages are of those energies' mean size. The film is taken to be this form of the crystal, though it may grow in another, or be amorphous. The clean slab has no moment in rev-vdW-DF2, but r²SCAN+rVV10 has a magnetic state that is 5 meV an atom lower, which isn't used.", "method": "Plane-wave PAW DFT in our DFT code. rev-vdW-DF2 made the structures and vibrations, from starts that learned potentials proposed, and r²SCAN+rVV10, optB88-vdW and RPBE are single points on those structures. optB88-vdW is close kin to rev-vdW-DF2, so their agreement shows little, and RPBE has no dispersion, so it binds large fragments too weakly. A star marks what is adsorbed. Each fragment is alone in its cell on a clean face, where a film that grows is crowded and rough. Energies are electronic, with no zero-point energy unless they say so. The slab is Al64Ti48, with its lowest 64 atoms held, in a cell of 1.83 nm² by 27.5 Å, with a dipole correction. Its k-mesh is 2×2 shifted for structures and 2×2 shifted for energies, which are extrapolated from a Gaussian smearing of 0.2 eV. Each energy had a search for lower electronic states. rev-vdW-DF2's also tested for a magnet, and the other methods have spin only where it found one. Wavenumbers are with the slab held still, so by the reduced mass the stretch of a bond to one of its atoms is too low, by up to about half where that atom is much the lighter. Reactants and products are each at their lowest found, and apart, from runs that aren't among those timed here. For a metal complex that any cycle doses, a whole silane, H2, O2, O3 and N2O, that is only among the forms in which it lands from the gas. Atoms count as bonded within 1.22 times the sum of their covalent radii plus 0.1 Å, and hollows of different stacking aren't told apart.", "search": "The learned potential PET-MAD began 64 scans, and refined the lowest. Another learned potential climbed from 32 copies of the lowest tops. DFT tried 2 of the lowest paths, and a lower one may exist. Moves between sites and conformers are taken to be faster than the step. One calculator jumped between all these structures, which is the likely cause of any warning on its trajectory's energy.", "known_errors": ["Against 15 barriers of small molecules on Ru, Rh, Ir and NiAl, derived from measurements (three are those of functionals that match molecular beams, one of them RPBE), the mean absolute error was 0.41 eV (46% of the mean size) in rev-vdW-DF2, 0.50 (55%) in r²SCAN+rVV10, 0.35 (39%) in optB88-vdW and 0.16 (18%) in RPBE. On average rev-vdW-DF2 put the 7 from the gas 0.56 eV (77%) too low, the 5 splittings on the surface 0.29 eV (31%) too low and the 3 recombinations 0.28 eV (22%) too high. In rev-vdW-DF2, 29 differences between them of over 0.2 eV (0.87 on average) were 58% off, and 86% had the right sign. So rev-vdW-DF2 missed our pass mark (0.2 eV and 25%, with differences under 50% off and 85% right in sign). RPBE met it. Trends between faces are barely tested. No measured case had a halogen, a precursor or a large ligand, or was on Mo or a silicide.", "In all 26 whole reactions that were checked against tabulated enthalpies (of metal halides, carbonyls and RuO₄), all four methods put the way from the gaseous precursor to the film too far uphill, by a mean 1.6 to 1.9 eV a molecule (47% to 57% of the mean size). Their spread doesn't show this error, and how it's shared among the steps is unknown.", "A random 162 steps were searched again on PET-MAD alone, about three times as hard and from another seed. In rev-vdW-DF2 its top was over 0.1 eV lower (about 14% of a typical barrier) in 24, and that much higher in 11. Only 10 of the lower ones were converged saddles that lead to the products, and those were at most 0.5 eV lower.", "As a test of the program alone, VASP made r²SCAN+rVV10 single points on the same structures for 1099 steps of smaller fragments without spin. Its barriers differed from our DFT code's by a mean 0.004 eV (0.6% of their mean size), and by at most 0.03."], "outcome": "On the lowest proposed path DFT couldn't converge this step's saddle, so the barrier is only an estimate, which may be too high or too low. The top is no stationary point: DFT relaxed it with its reacting coordinates held where PET-MAD's path was highest, and with springs on any other bond within the adsorbate that was about to part. Its distances from the slab were held too, as a first relaxation slid away from that point or was otherwise unsound. ", "reaction_energy_eV": {"rev-vdW-DF2": -0.38, "r²SCAN+rVV10": -0.37, "optB88-vdW": -0.32, "RPBE": -0.24, "range": "0.14 eV, 43% of their mean size (0.06 eV without RPBE)", "signs": "agree"}, "in_rev-vdW-DF2": {"apart": {"Ti(N(CH3)2)3(Cp)*": "N to 1 Al", "H*": "H to 1 Al and 2 Ti", "Ti(N(CH3)2)3*": "Ti to 4 Al and 1 Ti; N to 1 Al (×2)", "CpH*": "C to 1 Al (×2)"}, "at_the_top": {"bonds_to_the_slab_Å": {"Ti1–Al(s)": [2.78, 2.85], "Ti1–Ti(s)": [3.06], "N15–Al(s)": [1.97], "N24–Al(s)": [1.99], "C29–Al(s)": [2.32], "C33–Al(s)": [2.48], "C35–Al(s)": [2.23], "H39–Al(s)": [2.0], "H39–Ti(s)": [2.09]}, "own_bonds_Å": {"Ti1–N6": 1.93, "C2–N6": 1.45, "Ti1–C7": 2.53, "N6–C7": 1.46, "Ti1–N15": 2.15, "C11–N15": 1.48, "N15–C16": 1.47, "Ti1–N24": 2.17, "C20–N24": 1.48, "N24–C25": 1.47, "C29–C31": 1.44, "C31–C33": 1.39, "C33–C35": 1.43, "C29–C37": 1.45, "C35–C37": 1.44}, "bader_charge_e": -1.84, "bader_charges_e": {"Ti1": 1.47, "C2": 0.35, "N6": -1.09, "C7": 0.31, "C11": 0.31, "N15": -1.35, "C16": 0.29, "C20": 0.29, "N24": -1.35, "C25": 0.27, "C29": -0.37, "C31": -0.06, "C33": -0.14, "C35": -0.34, "C37": -0.09}, "work_function_eV": {"clean": 4.27, "with_it": 3.42}, "d_band_centre_of_the_bonded_atoms_when_clean_eV": 1.13, "moment_of_the_cell_μB": 0.37, "largest_move_of_a_slab_atom_Å": 0.24}}, "notes": ["Ti(N(CH3)2)3(Cp)* is taken as it lands from the gas, with no full bond from its Ti to the slab. A form with one may be much lower, and may be the one in which it lands on another face.", "Whatever has over nine atoms other than H is in a wider cell than the rest. Each energy is taken against its own cell's clean slab."], "doubts": ["Some of these results are doubtful; see the notes after them."], "notes_on_the_results": {"doubts": ["The top has a moment, but r²SCAN+rVV10 would make the whole slab a magnet. So that method ran without spin, and its energy includes rev-vdW-DF2's change with spin, of -0.01 eV.", "The top has a moment in RPBE that differs from rev-vdW-DF2's by over 2 μB, so that energy may include the slab's own magnetism.", "The top had the program's warning on its electronic state: unconfirmed state."]}, "run_times": ["a search for a fragment's poses with the learned potential PET-MAD (150 atoms): 1,693 s on 16 vCPUs (AMD EPYC).", "a search for a step's saddles with the learned potential PET-MAD (151 atoms): 5,756 s on 16 vCPUs (AMD EPYC).", "rev-vdW-DF2 search for a saddle and its ends in our DFT code, with the learned potential PET-MAD choosing the steps (151 atoms): 23,148 s on 16 vCPUs (AMD EPYC).", "rev-vdW-DF2 relaxation of a slab in our DFT code (112 atoms): 58 s on 16 vCPUs (AMD EPYC).", "rev-vdW-DF2 single point on a slab in our DFT code, with a search for lower electronic states, 4 runs (112 to 151 atoms): 32 to 702 s each on 16 vCPUs (AMD EPYC, Intel Xeon).", "r²SCAN+rVV10 single point on a slab in our DFT code, with a search for lower electronic states, 2 runs (112 to 151 atoms): 96 to 225 s each on 16 vCPUs (AMD EPYC, Intel Xeon).", "optB88-vdW single point on a slab in our DFT code, with a search for lower electronic states, 2 runs (112 to 151 atoms): 53 to 611 s each on 16 vCPUs (AMD EPYC).", "RPBE single point on a slab in our DFT code, with a search for lower electronic states, 2 runs (112 to 151 atoms): 35 to 1,218 s each on 16 vCPUs (AMD EPYC).", "searches for saddles and their ends with a learned potential, and not DFT (151 atoms): 11 s on one shared H100.", "rev-vdW-DF2 relaxation of a held top in our DFT code, with the learned potential PET-MAD choosing the steps (151 atoms): 206 s on 16 vCPUs (AMD EPYC).", "rev-vdW-DF2 force constants of an adsorbate by finite differences in our DFT code, 7 runs (151 atoms): 1,466 to 5,115 s each on 16 vCPUs (AMD EPYC, Intel Xeon)."]}